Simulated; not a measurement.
{"step": "RuO3(OH)* → RuO3* + OH*", "face": "Ru(10-11)", "about": "Part of a network of reactions for the thermal atomic layer deposition of Ru on itself. The slab was cut from the crystal at rev-vdW-DF2's lattice (a = 2.711, c = 4.276 Å), and is 6.5 Å thick, with its lowest 50% of atoms held. In rev-vdW-DF2 its surface energy is 10% above that of the lowest face that was tried, (0001). In rev-vdW-DF2's tests of this slab with Cl, CO and an adatom, a finer k-mesh than the energies' moved an energy of adsorption by up to 0.02 eV (1.0%), a wider cell (where the site was the same) by 0.008 eV (0.4%), and more held layers by 0.09 eV (4.8%), where the percentages are of those energies' mean size.", "method": "Plane-wave PAW DFT in our DFT code. rev-vdW-DF2 made the structures and vibrations, from starts that learned potentials proposed, and r²SCAN+rVV10, optB88-vdW and RPBE are single points on those structures. optB88-vdW is close kin to rev-vdW-DF2, so their agreement shows little, and RPBE has no dispersion, so it binds large fragments too weakly. A star marks what is adsorbed. Each fragment is alone in its cell on a clean face, where a film that grows is crowded and rough. Energies are electronic, with no zero-point energy unless they say so. The slab is Ru56, with its lowest 28 atoms held, in a cell of 0.93 nm² by 22.5 Å, with a dipole correction. Its k-mesh is 2×2 shifted for structures and 3×3 for energies, which are extrapolated from a Gaussian smearing of 0.2 eV. Each energy had a search for lower electronic states. rev-vdW-DF2's also tested for a magnet, and the other methods have spin only where it found one. Wavenumbers are with the slab held still, so by the reduced mass the stretch of a bond to one of its atoms is too low, by up to about half where that atom is much the lighter. Reactants and products are each at their lowest found, and apart, from runs that aren't among those timed here. Atoms count as bonded within 1.22 times the sum of their covalent radii plus 0.1 Å, and hollows of different stacking aren't told apart.", "search": "The learned potential PET-MAD began 18 scans and 40 guesses with the bonds half made, and refined the lowest, which it also tried at 24 other places. Another learned potential climbed from 32 copies of the lowest tops. DFT tried 4 of the lowest paths, and a lower one may exist. Moves between sites and conformers are taken to be faster than the step. One calculator jumped between all these structures, which is the likely cause of any warning on its trajectory's energy.", "known_errors": ["Against 15 barriers of small molecules on Ru, Rh, Ir and NiAl, derived from measurements (three are those of functionals that match molecular beams, one of them RPBE), the mean absolute error was 0.41 eV (46% of the mean size) in rev-vdW-DF2, 0.50 (55%) in r²SCAN+rVV10, 0.35 (39%) in optB88-vdW and 0.16 (18%) in RPBE. On average rev-vdW-DF2 put the 7 from the gas 0.56 eV (77%) too low, the 5 splittings on the surface 0.29 eV (31%) too low and the 3 recombinations 0.28 eV (22%) too high. In rev-vdW-DF2, 29 differences between them of over 0.2 eV (0.87 on average) were 58% off, and 86% had the right sign. So rev-vdW-DF2 missed our pass mark (0.2 eV and 25%, with differences under 50% off and 85% right in sign). RPBE met it. Trends between faces are barely tested. No measured case had a halogen, a precursor or a large ligand, or was on Mo or a silicide.", "In all 26 whole reactions that were checked against tabulated enthalpies (of metal halides, carbonyls and RuO₄), all four methods put the way from the gaseous precursor to the film too far uphill, by a mean 1.6 to 1.9 eV a molecule (47% to 57% of the mean size). Their spread doesn't show this error, and how it's shared among the steps is unknown.", "A random 162 steps were searched again on PET-MAD alone, about three times as hard and from another seed. In rev-vdW-DF2 its top was over 0.1 eV lower (about 14% of a typical barrier) in 24, and that much higher in 11. Only 10 of the lower ones were converged saddles that lead to the products, and those were at most 0.5 eV lower.", "As a test of the program alone, VASP made r²SCAN+rVV10 single points on the same structures for 1099 steps of smaller fragments without spin. Its barriers differed from our DFT code's by a mean 0.004 eV (0.6% of their mean size), and by at most 0.03."], "outcome": "The top is a saddle that was converged on DFT's forces, with a negative curvature along its mode. DFT relaxations from its two sides gave the structures before and after it. Those could stop at 0.05 eV/Å, so either may be a shelf and no true minimum.", "top_above_the_reactants_eV": {"rev-vdW-DF2": 0.44, "r²SCAN+rVV10": 0.52, "optB88-vdW": 0.44, "RPBE": 0.39, "range": "0.13 eV, 29% of their mean size (0.08 eV without RPBE)"}, "reaction_energy_eV": {"rev-vdW-DF2": -0.15, "r²SCAN+rVV10": -0.21, "optB88-vdW": -0.07, "RPBE": 0.04, "range": "0.25 eV, 213% of their mean size (0.14 eV without RPBE)", "signs": "differ, but only by RPBE's"}, "rates": {"about": "By transition-state theory, at kT/h over the highest in free energy of the top and the two sides, with no tunnelling, diffusion or count of equivalent paths. Where two fragments meet, a constant is per site, and is to be multiplied by both coverages. The adsorbate's atoms vibrate harmonically on a rigid slab, with imaginary modes and those under 50 cm⁻¹ raised to that, which understates the entropy of what is loosely bound.", "°C": [200, 300, 400], "forward": {"rev-vdW-DF2_zero_point_change_to_the_top_eV": -0.06, "rev-vdW-DF2_prefactor_over_the_top_at_300_°C_per_s": "2.4e+13", "log10_rate_constant_per_s": {"rev-vdW-DF2": [9.2, 10.0, 10.6], "r²SCAN+rVV10": [8.4, 9.3, 10.0], "optB88-vdW": [9.3, 10.1, 10.6], "RPBE": [9.7, 10.4, 10.9], "range": [1.3, 1.1, 0.9], "range_without_RPBE": [0.9, 0.8, 0.6]}}, "backward": {"rev-vdW-DF2_zero_point_change_to_the_top_eV": -0.03, "rev-vdW-DF2_prefactor_over_the_top_at_300_°C_per_s": "3.8e+13", "log10_rate_constant_per_s": {"rev-vdW-DF2": [7.5, 8.6, 9.4], "r²SCAN+rVV10": [6.1, 7.4, 8.4], "optB88-vdW": [8.4, 9.4, 10.0], "RPBE": [10.1, 10.7, 11.2], "range": [4.0, 3.3, 2.8], "range_without_RPBE": [2.3, 2.0, 1.6]}}}, "in_rev-vdW-DF2": {"apart": {"RuO3(OH)*": "Ru to 4 Ru; O to 1 Ru (×2); O to 3 Ru; O to 2 Ru", "RuO3*": "Ru to 4 Ru; O to 2 Ru (×3)", "OH*": "O to 3 Ru"}, "along_the_path": {"before": {"eV_against_the_top_on_the_structures_mesh": -0.35, "parting_Ru1–O2_Å": 2.1, "bonded": "Ru to 4 Ru; O to 1 Ru (×3); O to 2 Ru"}, "top": {"eV_against_the_top_on_the_structures_mesh": 0.0, "parting_Ru1–O2_Å": 3.02, "bonded": "Ru to 4 Ru; O to 2 Ru (×2); O to 1 Ru (×2)"}, "after": {"eV_against_the_top_on_the_structures_mesh": -0.15, "parting_Ru1–O2_Å": 3.31, "bonded": "Ru to 4 Ru; O to 3 Ru; O to 1 Ru (×2); O to 2 Ru"}}, "at_the_top": {"bonds_to_the_slab_Å": {"Ru1–Ru(s)": [2.66, 2.69, 2.71, 2.71], "O2–Ru(s)": [2.11, 2.17], "O4–Ru(s)": [1.92], "O5–Ru(s)": [2.04, 2.12], "O6–Ru(s)": [1.9]}, "own_bonds_Å": {"O2–H3": 0.98, "Ru1–O4": 1.86, "Ru1–O5": 1.99, "Ru1–O6": 1.85}, "bader_charge_e": -1.84, "bader_charges_e": {"Ru1": 1.07, "O2": -1.08, "H3": 0.58, "O4": -0.79, "O5": -0.88, "O6": -0.74}, "work_function_eV": {"clean": 5.2, "with_it": 5.16}, "d_band_centre_of_the_bonded_atoms_when_clean_eV": -1.38, "largest_move_of_a_slab_atom_Å": 0.25, "wavenumbers_cm-1": "229i 65 92 138 182 186 196 210 325 364 422 429 459 473 564 607 624 3574", "structure_Å": "Ru1 0.00 0.00 1.77; O2 1.69 2.48 1.42; H3 1.25 3.03 2.10; O4 -1.07 1.50 2.05; O5 1.83 -0.70 1.49; O6 -1.20 -1.39 2.03; Ru(s) 1.03 -1.35 -0.28; Ru(s) 0.97 1.39 -0.32; Ru(s) -1.66 -1.44 0.18; Ru(s) -1.66 1.49 0.22; Ru(s) 3.24 2.75 0.02; Ru(s) 3.25 -0.03 0.06"}}, "run_times": ["a search for a fragment's poses with the learned potential PET-MAD (62 atoms): 348 s on 16 vCPUs (Intel Xeon).", "a search for a step's saddles with the learned potential PET-MAD (62 atoms): 998 s on 16 vCPUs (AMD EPYC).", "rev-vdW-DF2 search for a saddle and its ends in our DFT code, with the learned potential PET-MAD choosing the steps, 2 runs (62 atoms): 471 to 819 s each on 16 vCPUs (Intel Xeon).", "rev-vdW-DF2 relaxation of a slab in our DFT code (56 atoms): 27 s on 16 vCPUs (AMD EPYC).", "rev-vdW-DF2 single point on a slab in our DFT code, with a search for lower electronic states, 3 runs (56 to 62 atoms): 19 to 453 s each on 16 vCPUs (AMD EPYC, Intel Xeon).", "r²SCAN+rVV10 single point on a slab in our DFT code, with a search for lower electronic states, 2 runs (56 to 62 atoms): 134 to 475 s each on 16 vCPUs (AMD EPYC, Intel Xeon).", "optB88-vdW single point on a slab in our DFT code, with a search for lower electronic states, 2 runs (56 to 62 atoms): 45 to 94 s each on 16 vCPUs (AMD EPYC, Intel Xeon).", "RPBE single point on a slab in our DFT code, with a search for lower electronic states, 2 runs (56 to 62 atoms): 65 to 126 s each on 16 vCPUs (Intel Xeon).", "searches for saddles and their ends with a learned potential, and not DFT (62 atoms): 21 s on one shared H100.", "rev-vdW-DF2 force constants of an adsorbate by finite differences in our DFT code (62 atoms): 1,136 s on 16 vCPUs (Intel Xeon)."]}